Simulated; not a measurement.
{"formula": "Y2Mo2O7", "space_group": "I4_1/a", "property": "refractive index and optical absorption", "method": {"name": "r²SCAN+U by independent particles, moved to HSE06's gap, without excitons, local fields, phonons or spin–orbit coupling", "program": "dft", "known_error": "We have no test on magnets, and in our tests on 54 other crystals with direct gaps over 1.2 eV, it missed the refractive index measured below the gap by 3% on average."}, "notes": ["In a magnet one shift for all transitions is crude, and those within an ion's own shell, which colour many such crystals, are missing.", "The onsets share the error of HSE06's gap. In our one test on a magnet of a 4d or 5d metal HSE06's gap was about 2 eV wider than the measured one, and in 44 magnetic insulators of 3d metals it missed by 0.7 eV on average.", "Coordinates of k are in the reciprocal axes of the conventional cell.", "The remaining notes are on the crystal's structure and ground state.", "The gap in r²SCAN+U may be too narrow, but a U on Mo or W can also open a gap in a crystal that is really a metal.", "r²SCAN+U can choose the wrong magnetic order, or give one to a crystal that really has none.", "With a U, an order of the d orbitals can distort a crystal far more than it really does."], "caution": "Some of these results are doubtful; see the notes after them.", "structure": {"origin_choice": 2, "cell": {"a": 7.288, "c": 10.278}, "sites": [["Y", "8c", 0, 0, 0], ["Mo", "8d", 0, 0, 0.5], ["O", "4a", 0, 0.25, 0.125], ["O", "8e", 0, 0.25, 0.413], ["O", "16f", 0.2102, 0.0337, 0.6334]], "relaxed_in": "r²SCAN+U (U = 2.7 eV on Mo)", "starting_structure": "a measured one from the Crystallography Open Database"}, "values": {"refractive_index_at_long_wavelengths": 2.37, "electronic_permittivity": 5.62, "refractive_index_at_589_nm": 2.26, "refractive_index_at_589_nm_by_polarisation": {"across c": 2.28, "along c": 2.25}, "birefringence_at_long_wavelengths": 0.008, "birefringence_at_589_nm": 0.032, "abbe_number": null, "onset_of_direct_absorption_at_1_per_μm_eV": 1.45, "onset_above_band_gap_eV": 0.49, "onset_of_direct_absorption_at_10_per_μm_eV": 2.02, "direct_absorption_at_589_nm_per_μm": 11, "efficiency_of_an_ideal_solar_cell_0.5_μm_thick_by_direct_absorption_percent": 18.2}, "ground_state": {"method": "r²SCAN+U", "program": "dft", "energy_above_hull_meV_per_atom": 0, "magnetic_order": "ferromagnetic"}, "notes_on_the_results": {"notes": ["Every transition is moved up by 0.18 eV, which makes the least direct gap 1.44 eV, as in HSE06. The band gap in HSE06 is 0.96 eV, and without phonons nothing is absorbed between the two.", "The transition across r²SCAN+U's least direct gap, at a point near k = (0.22, 0.62, 0), is weak: its Kane energy 2|p|²/m is 0.11 eV, as a mean over polarisations (0.17 across c and 0.00 along c). No transition at that point up to 3.0 eV higher has a mean Kane energy of 1 eV.", "The polarisations' onsets lie close together: their spread, from where one reaches 1 per μm to where all do, is 0.02 eV.", "Up to 8 eV, the mean ε₂, smoothed, has peaks of 2.3 at 2.1 eV and 4.3 at 5.9 eV.", "Light of 589 nm lies above the direct gap, so the index there is the real part of a complex one, which we haven't tested and which can change fast with the wavelength. The mean index doesn't rise from 656 nm to 486, where it is 2.51 and 1.97, so it has no Abbe number.", "Sunlight (AM1.5G) offers 50.4 mA/cm² above the band gap of 0.96 eV, of which a film 500 nm thick on a mirror, with no reflection at its front, absorbs 30.0. With only the radiative loss of a perfect absorber with that gap, a film's efficiency would be 18.2%. That counts only direct absorption. With so indirect a gap a real film also absorbs with a phonon's help, as silicon does, and could be far more efficient.", "HSE06 can hold up moments and open a false gap in a compound of a 4d or 5d metal that is really a metal, as many ruthenates and molybdates are.", "The remaining notes are on the crystal's structure and ground state.", "The crystal's relaxation began in space group Fd-3m with 22 atoms in the primitive cell, and didn't keep that symmetry."]}, "run_times": {"this_property": ["HSE06 single point with band energies, 2 runs (22 atoms, 3×3×3 k-mesh, bands at 2 k-points, spin-polarised): 65 s to 1.9 min each on 16 vCPUs (AMD EPYC).", "PBEsol+U single point, 2 runs (22 atoms, 2×2×2 k-mesh, spin-polarised): 9 to 13 s each on 4 vCPUs.", "PBEsol+U search for the lowest filling of the orbitals (22 atoms, 2×2×2 k-mesh, spin-polarised, light settings): 68 s on 4 vCPUs (Intel Xeon).", "r²SCAN+U single point with independent-particle optics, 2 runs (22 atoms, 6×6×6 k-mesh, spin-polarised): 1.9 min (1 k-point for the optics, 68 empty bands) and 11 min (102 empty bands) on 16 vCPUs.", "Together these used 4.2 vCPU-hours."]}}